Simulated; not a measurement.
{"formula": "KCuF3", "space_group": "P4/mbm", "property": "band gap", "method": {"name": "HSE06, without phonons or spin–orbit coupling", "program": "dft", "known_error": "In our tests on 44 magnetic insulators of 3d metals, HSE06 missed the measured gap, mostly an edge of absorption, by 0.7 eV on average, and was usually too wide."}, "notes": ["Whether the gap is direct is judged in the zone of the magnetic cell, which is twice as large as the crystal's primitive cell and folds its bands.", "Excitations within a partly filled d shell can absorb light far below this gap.", "The remaining notes are on the crystal's structure and ground state.", "r²SCAN can choose the wrong magnetic order, or give one to a crystal that really has none."], "values": {"band_gap_eV": 4.43, "gap_type": "indirect", "least_direct_gap_eV": 4.46, "sizes_of_the_largest_moments_within_atomic_spheres_μB": {"Cu": 0.81}}, "measured": ["Measured: ordered moment 0.48 μB (polytype d, for Cu)."], "structure": {"cell": {"a": 5.827, "c": 3.907}, "sites": [["K", "2a", 0, 0, 0], ["Cu", "2c", 0, 0.5, 0.5], ["F", "2d", 0, 0.5, 0], ["F", "4h", 0.2288, 0.7288, 0.5]], "relaxed_in": "r²SCAN", "starting_structure": "a calculated one from the Materials Project"}, "ground_state": {"method": "r²SCAN", "program": "dft", "energy_above_hull_meV_per_atom": 0, "band_gap_eV": 1.24, "magnetic_order": "antiferromagnetic"}, "run_times": {"this_property": ["HSE06 single point with band energies (20 atoms, 32 k-points, bands at 2 k-points, spin-polarised): 33 s on 16 vCPUs (AMD EPYC)."]}}